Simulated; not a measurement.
{"formula": "Ca2FeAl2Si4BO16", "space_group": "P-1", "property": "refractive index and optical absorption", "method": {"name": "r²SCAN+U by independent particles, moved to HSE06's gap, without excitons, local fields, phonons or spin–orbit coupling", "program": "dft", "known_error": "We have no test on magnets, and in our tests on 54 other crystals with direct gaps over 1.2 eV, it missed the refractive index measured below the gap by 3% on average."}, "notes": ["In a magnet one shift for all transitions is crude, and those within an ion's own shell, which colour many such crystals, are missing.", "The onsets share the error of HSE06's gap. In our tests on 44 magnetic insulators of 3d metals, HSE06 missed the measured gap, mostly an edge of absorption, by 0.7 eV on average, and was usually too wide.", "Coordinates of k are in the reciprocal axes of the conventional cell.", "The remaining notes are on the crystal's structure and ground state.", "In our tests on oxides, the gap in r²SCAN with a U missed measured ones by 0.5 eV on average, and was about as often too wide as too narrow.", "r²SCAN+U can choose the wrong magnetic order, or give one to a crystal that really has none."], "caution": "Some of these results are doubtful; see the notes after them.", "structure": {"cell": {"a": 7.193, "b": 8.987, "c": 9.006, "alpha": 87.97, "beta": 77.21, "gamma": 81.17}, "sites": [["Ca", "2i", 0.1718, 0.4007, 0.0927], ["Ca", "2i", 0.2358, 0.8816, 0.6738], ["Fe", "2i", 0.232, 0.6229, 0.3825], ["Al", "2i", 0.0555, 0.2391, 0.8136], ["Al", "2i", 0.3418, 0.0861, 0.9424], ["Si", "2i", 0.2115, 0.2714, 0.4474], ["Si", "2i", 0.2181, 0.9806, 0.2736], ["Si", "2i", 0.2967, 0.5115, 0.7329], ["Si", "2i", 0.3507, 0.7363, 0.9828], ["B", "2i", 0.4659, 0.2111, 0.6299], ["O", "2i", 0.0215, 0.933, 0.2513], ["O", "2i", 0.0486, 0.3113, 0.6026], ["O", "2i", 0.1015, 0.1908, 0.9983], ["O", "2i", 0.1213, 0.4381, 0.8358], ["O", "2i", 0.1375, 0.1421, 0.3625], ["O", "2i", 0.2092, 0.6737, 0.1366], ["O", "2i", 0.2302, 0.4178, 0.3394], ["O", "2i", 0.2294, 0.6221, 0.6013], ["O", "2i", 0.2805, 0.8939, 0.9076], ["O", "2i", 0.3205, 0.8551, 0.3856], ["O", "2i", 0.3299, 0.1442, 0.7383], ["O", "2i", 0.3734, 0.6103, 0.8477], ["O", "2i", 0.386, 0.0044, 0.13], ["O", "2i", 0.4246, 0.2016, 0.4778], ["O", "2i", 0.4434, 0.2633, 0.9785], ["O", "2i", 0.4745, 0.376, 0.6619]], "relaxed_in": "r²SCAN+U (U = 2.5 eV on Fe)", "starting_structure": "a calculated one from the Alexandria database"}, "values": {"refractive_index_at_long_wavelengths": 1.71, "electronic_permittivity": 2.93, "refractive_index_at_589_nm": 1.74, "refractive_index_at_589_nm_by_polarisation": {"at 22° from a": 1.72, "nearly perpendicular to the ac plane": 1.74, "at 10° from c": 1.76}, "birefringence_at_long_wavelengths": 0.029, "birefringence_at_589_nm": 0.039, "abbe_number": null, "onset_of_direct_absorption_at_1_per_μm_eV": 2.57, "onset_above_band_gap_eV": 0.03, "onset_of_direct_absorption_at_10_per_μm_eV": 5.75, "direct_absorption_at_589_nm_per_μm": 0, "efficiency_of_an_ideal_solar_cell_0.5_μm_thick_by_direct_absorption_percent": 4.3}, "ground_state": {"method": "r²SCAN+U", "program": "dft", "energy_above_hull_meV_per_atom": 55, "magnetic_order": "ferromagnetic", "kind_of_order_is_decided_in_this_method": false}, "notes_on_the_results": {"notes": ["Every transition is moved up by 1.12 eV, which makes the least direct gap 2.57 eV, as in HSE06. The band gap in HSE06 is 2.54 eV, and without phonons nothing is absorbed between the two.", "The transition across r²SCAN+U's least direct gap, at a point near k = (0.17, 0.39, 0.23), is weak: its Kane energy 2|p|²/m is 0.01 eV, as a mean over polarisations. That is summed over the 4 transitions within about 0.03 eV of the lowest. No transition at that point up to 3.0 eV higher has a mean Kane energy of 1 eV.", "Some polarisation reaches 1 per μm at 2.57 eV, but from 2.81 to 3.23 eV none does, and only at 4.06 eV do they all. The first polarisation lies at 33° from c and the last at 33° from b, 81° apart. In between, the strongest absorption falls back to 0.00 per μm, at 2.97 eV.", "Up to 10 eV, the mean ε₂, smoothed by 0.1 eV, has peaks of 0.61 at 5.0 eV and 0.61 at 5.8 eV.", "The mean index rises by 0.0649 from 656 to 486 nm, for an Abbe number of 11.4, which doesn't count, since the crystal absorbs at or near those wavelengths.", "Sunlight (AM1.5G) offers 5.7 mA/cm² above the band gap of 2.54 eV, of which a film 500 nm thick on a mirror, with no reflection at its front, absorbs 2.1. With only the radiative loss of a perfect absorber with that gap, a film's efficiency would be 4.3%.", "A weaker band lies below the main absorption, and the onset at 1 per μm may be either's.", "The remaining notes are on the crystal's structure and ground state.", "The magnetic order is undecided, since the lowest states are too close to rank with confidence."]}, "run_times": {"this_property": ["HSE06 single point with band energies (52 atoms, 12 k-points, bands at 7 k-points, spin-polarised): 99 s on 16 vCPUs (AMD EPYC).", "r²SCAN+U single point with independent-particle optics (52 atoms, 80 k-points, 40-point k-mesh for the optics, 324 bands, k·p interpolation between the k-points, spin-polarised): 3.4 min on 16 vCPUs (AMD EPYC).", "r²SCAN+U single point with independent-particle optics (52 atoms, 80 k-points, 1 k-point for the optics, 93 empty bands, spin-polarised): 3.2 min on 16 vCPUs (AMD EPYC).", "Together these used 2.2 vCPU-hours."]}}